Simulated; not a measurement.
{"formula": "Ba2Ir7O18", "space_group": "P-1", "property": "Mössbauer parameters", "of": {"nucleus": "193Ir"}, "method": {"name": "r²SCAN", "program": "dft", "known_error": "These runs use the DFT code's usual PAW data, as the ground state did."}, "notes": ["The hyperfine field rests on the calculated magnetic order, leaves out its orbital and dipolar parts, which can be as large, and isn't given as a value. It has hardly been tested at this nucleus, and may be several times off.", "Spin–orbit coupling is left out, which can move the gradients at and beside Ir. In our tests it moved some heavy elements' by next to nothing, and Bi's in Bi₂Se₃ by over half.", "The gradients are those of the magnetic state, whose order, uneven filling of the orbitals or slight distortion can give a site a gradient or an asymmetry that the structure's symmetry forbids.", "The gradient at Ir depends on how its open d shell is filled, which spin–orbit coupling, left out here, can change. In our tests on four salts of Fe with nearly degenerate d orbitals, the splittings were mostly 1.6 to 3 times too large.", "Where the asymmetry is near 1, the signs and Vzz's axis say little.", "The remaining notes are on the crystal's structure and ground state.", "Without a U, r²SCAN can turn an insulating oxide or halide with moments into a metal.", "The magnetic orders were compared without spin–orbit coupling, which is strong on Ir, and can change which is lowest.", "r²SCAN can give a metal moments that are too large, or that the real one lacks, and can choose the wrong order."], "caution": "The crystal's structure or ground state is in some doubt; see the notes after the results.", "values": {"sites": {"Ir1": {"isomer_shift_mm_per_s": -0.41, "quadrupole_splitting_mm_per_s": -3.26, "Vzz_1e21_V_per_m2": -21.0, "asymmetry": 0.2, "Vzz_axis": "at 86° to its shortest bond (to O)", "contact_hyperfine_field_T": null}, "Ir2": {"isomer_shift_mm_per_s": -0.23, "quadrupole_splitting_mm_per_s": 2.33, "Vzz_1e21_V_per_m2": 14.2, "asymmetry": 0.62, "Vzz_axis": "at 33° to its shortest bond (to O)", "contact_hyperfine_field_T": null}, "Ir3": {"isomer_shift_mm_per_s": -0.46, "quadrupole_splitting_mm_per_s": -2.14, "Vzz_1e21_V_per_m2": -13.0, "asymmetry": 0.63, "Vzz_axis": "at 39° to its shortest bond (to O)", "contact_hyperfine_field_T": null}, "Ir4": {"isomer_shift_mm_per_s": -0.81, "quadrupole_splitting_mm_per_s": -3.63, "Vzz_1e21_V_per_m2": -20.5, "asymmetry": 0.97, "Vzz_axis": "at 59° to its shortest bond (to O)", "contact_hyperfine_field_T": null}}, "mean_isomer_shift_mm_per_s": -0.49}, "structure": {"cell": {"a": 6.787, "b": 7.09, "c": 7.592, "alpha": 92.66, "beta": 95.89, "gamma": 115.02}, "sites": [["Ba", "2i", 0.3152, 0.6876, 0.1234], ["Ir", "1a", 0, 0, 0], ["Ir", "2i", 0.1736, 0.3776, 0.699], ["Ir", "2i", 0.1911, 0.8726, 0.6847], ["Ir", "2i", 0.3959, 0.2801, 0.3842], ["O", "2i", 0.0778, 0.2759, 0.9224], ["O", "2i", 0.0941, 0.6, 0.7766], ["O", "2i", 0.0981, 0.1276, 0.251], ["O", "2i", 0.0984, 0.7639, 0.4424], ["O", "2i", 0.2735, 1.0009, 0.9292], ["O", "2i", 0.2787, 0.1652, 0.6121], ["O", "2i", 0.3172, 0.5069, 0.4851], ["O", "2i", 0.4722, 0.555, 0.8097], ["O", "2i", 0.4933, 0.92, 0.6694]], "relaxed_in": "r²SCAN", "starting_structure": "a guess, made by putting other elements into another crystal's structure, and relaxing or resizing it with learned potentials"}, "ground_state": {"method": "r²SCAN", "program": "dft", "energy_above_hull_meV_per_atom": 0, "magnetic_order": "antiferromagnetic", "kind_of_order_is_decided_in_this_method": false}, "notes_on_the_results": {"notes": ["The parameters are for atoms at rest. Velocities are for the γ ray of 73 keV. The splitting has the sign of eQVzz, for the ground level's tabulated quadrupole moment Q of +751 mb (Stone, IAEA, INDC(NDS)-0833, 2021). A site's number counts its element's sites in the structure's order.", "At Ir1 the calculation gives a contact hyperfine field of size 10.8 T.", "At Ir2 the calculation gives a contact hyperfine field of size 23.4 T.", "At Ir3 the calculation gives a contact hyperfine field of size 19.1 T.", "At Ir4 the calculation gives a contact hyperfine field of size 21.1 T.", "By Löwdin's projections in the DFT code, Ir1's d orbitals hold 6.91 electrons, and dxy + dx²−y² − (dxz + dyz)/2 − dz² is −0.13, with z along the axis of Vzz; Ir2's d orbitals hold 6.88 electrons, and dxy + dx²−y² − (dxz + dyz)/2 − dz² is +0.23, with z along the axis of Vzz; Ir4's d orbitals hold 6.98 electrons, and dxy + dx²−y² − (dxz + dyz)/2 − dz² is −0.15, with z along the axis of Vzz. These counts move charge from anions to cations, so they compare only between sites with like neighbours, and to about 0.03 electron. A positive imbalance makes Vzz more positive, but uneven p orbitals, which aren't counted, often outweigh it.", "The isomer shift is against Ir metal, from the density at the nucleus by a straight line that is fitted to the measured shifts of 7 sites. So few sites make the known error itself unsure, and five of them are complex ions, which we calculated in salts of our own choice.", "The remaining notes are on the crystal's structure and ground state.", "The magnetic order is undecided, since the lowest states are too close to rank with confidence."]}, "run_times": {"this_property": ["r²SCAN single point with electric field gradients (54 atoms, 175 k-points, spin-polarised): 1.8 min on 60 vCPUs (Intel Xeon).", "r²SCAN single point with electric field gradients on a coarser k-mesh as a check (54 atoms, 96 k-points, spin-polarised): 3.7 min on 16 vCPUs (Intel Xeon).", "r²SCAN single point (54 atoms, 160 k-points, spin-polarised): 21 min on 16 vCPUs (AMD EPYC).", "Together these used 8.4 vCPU-hours."]}}